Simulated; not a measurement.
{"formula": "Ca2Au2In3Al", "space_group": "Cm", "property": "electric field gradients and quadrupole couplings", "method": {"name": "r²SCAN", "program": "dft", "known_error": "These runs use's own PAW data, which differ from the ground state's."}, "notes": ["The gradients are for atoms at rest. Vzz is the tensor's principal value of largest size. A coupling is the size of eQVzz/h, for the isotope's tabulated quadrupole moment Q (Stone, IAEA, INDC(NDS)-0833, 2021). A site's number counts its element's sites in the structure's order.", "Spin–orbit coupling is left out, which can move the gradients at and beside Au and In. In our tests it moved some heavy elements' by next to nothing, and Bi's in Bi₂Se₃ by over half."], "caution": "Some of these results are doubtful; see the notes after them.", "structure": {"cell": {"a": 10.726, "b": 4.535, "c": 7.45, "beta": 90.85}, "sites": [["Ca", "2a", 0, 0, 0], ["Ca", "2a", 0.1508, 0, 0.5139], ["Au", "2a", 0.2791, 0, 0.9777], ["Au", "2a", 0.8564, 0, 0.5143], ["In", "2a", 0.4338, 0, 0.2991], ["In", "2a", 0.4538, 0, 0.7002], ["In", "2a", 0.7094, 0, 0.196], ["Al", "2a", 0.7216, 0, 0.8069]], "relaxed_in": "r²SCAN", "starting_structure": "a calculated one from the Open Quantum Materials Database"}, "values": {"sites": {"Ca1": {"Vzz_1e21_V_per_m2": -2.08, "asymmetry": 0.99, "isotope": "43Ca", "quadrupole_coupling_size_MHz": 2.05, "highest_NQR_line_MHz": 0.394}, "Ca2": {"Vzz_1e21_V_per_m2": 2.28, "asymmetry": 0.48, "isotope": "43Ca", "quadrupole_coupling_size_MHz": 2.25, "highest_NQR_line_MHz": 0.472}, "Au1": {"Vzz_1e21_V_per_m2": -9.81, "asymmetry": 0.51, "Vzz_axis": "along b", "isotope": "197Au", "quadrupole_coupling_size_MHz": 130, "highest_NQR_line_MHz": 67.7}, "Au2": {"Vzz_1e21_V_per_m2": 4.18, "asymmetry": 0.35, "Vzz_axis": "at 40° to its shortest bond (to Al)", "isotope": "197Au", "quadrupole_coupling_size_MHz": 55.2, "highest_NQR_line_MHz": 28.2}, "In1": {"Vzz_1e21_V_per_m2": 5.77, "asymmetry": 0.83, "isotope": "115In", "quadrupole_coupling_size_MHz": 108, "highest_NQR_line_MHz": 16.9}, "In2": {"Vzz_1e21_V_per_m2": 3.02, "asymmetry": 0.89, "isotope": "115In", "quadrupole_coupling_size_MHz": 56.4, "highest_NQR_line_MHz": 8.77}, "In3": {"Vzz_1e21_V_per_m2": -5.33, "asymmetry": 0.89, "isotope": "115In", "quadrupole_coupling_size_MHz": 99.5, "highest_NQR_line_MHz": 15.5}, "Al": {"Vzz_1e21_V_per_m2": 1.75, "asymmetry": 0.15, "isotope": "27Al", "quadrupole_coupling_size_MHz": 6.21, "highest_NQR_line_MHz": 1.86}}}, "ground_state": {"method": "r²SCAN", "program": "dft", "energy_above_hull_meV_per_atom": 18, "magnetic_order": "none"}, "notes_on_the_results": {"notes": ["At Au2, a coarser mesh of k-points changes the gradient by 6%.", "By Löwdin's projections in the DFT code, Au1's d orbitals hold 9.58 electrons, and dxy + dx²−y² − (dxz + dyz)/2 − dz² is +0.02, with z along the axis of Vzz; Au2's d orbitals hold 9.59 electrons, and dxy + dx²−y² − (dxz + dyz)/2 − dz² is +0.03, with z along the axis of Vzz. These counts move charge from anions to cations, so they compare only between sites with like neighbours, and to about 0.03 electron. A positive imbalance makes Vzz more positive, but uneven p orbitals, which aren't counted, often outweigh it.", "The gradient at Au1 and Au2 is less sure than the known error says. Those of linear gold(I) were 11 to 38% too small, and those of square-planar gold(III) up to 1.9 mm/s off, most of all where the measured one is near zero.", "At Ca1, Ca2, In1, In2, In3 and Al, a coarser mesh of k-points may change the gradient by up to a quarter, or by 0.04 × 10²¹ V/m² where it is small.", "Where the asymmetry is near 1, Vzz's sign and axis say little."]}, "run_times": {"this_property": ["r²SCAN single point with electric field gradients (8 atoms, 2,240 k-points): 61 s on 16 vCPUs (Intel Xeon).", "r²SCAN single point with electric field gradients on a coarser k-mesh as a check (8 atoms, 1,080 k-points): 3.5 min on 4 vCPUs (Intel Xeon).", "r²SCAN single point (8 atoms, 540 k-points): 19 s on 16 vCPUs (AMD EPYC).", "Together these used 35 vCPU-minutes."]}}